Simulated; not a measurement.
{"formula": "Sc8Ge3SbTe4", "space_group": "R-3m", "property": "relaxed structure and formation energy", "method": {"name": "r²SCAN", "program": "dft", "known_error": "On compounds other than oxides and halides in our tests, it missed measured formation enthalpies by 0.06 eV per atom and volumes by 1.6% on average. Its competing phases and elements may have used any of our builds. Put on one zero, their energies agreed within 0.13 meV per atom in nine of ten, but about one magnetic run in fifty ended in another state."}, "notes": ["A learned potential took the relaxation's first steps, and DFT finished it. No distortion of lower symmetry was looked for, except any that an order of spins or orbitals brings, so the crystal may be unstable against one.", "The values with spin–orbit coupling rest on a further run, with no atom moved. All the others leave it out.", "The hull is built from a list of measured and predicted phases of these elements, in the same method. Most of those were relaxed by a learned potential and then loosely by DFT, which in a few left the potential's cell as it was.", "In our tests the cohesive energies of 22 transition metals missed by 0.4 eV per atom on average, and a compound carries its elements' errors in proportion.", "The states at the Fermi level are averaged over about 0.1 eV.", "A label such as Sc1 counts that element's sites, in the structure's order.", "Our list of phases has no other structure of this formula, so none was compared."], "structure": {"cell": {"a": 8.112, "c": 20.165}, "sites": [["Sc", "6c", 0, 0, 0.2391], ["Sc", "18h", 0.16, 0.84, 0.0928], ["Ge", "9d", 0.5, 0, 0.5], ["Sb", "3b", 0, 0, 0.5], ["Te", "3a", 0, 0, 0], ["Te", "9e", 0.5, 0, 0]], "relaxed_in": "r²SCAN", "before_relaxation": {"source": "a calculated one from the Alexandria database", "space_group": "R-3m", "cell": {"a": 8.119, "c": 20.181}, "sites": [["Sc", "6c", 0, 0, 0.2394], ["Sc", "18h", 0.1601, 0.8399, 0.0924], ["Ge", "9d", 0.5, 0, 0.5], ["Sb", "3b", 0, 0, 0.5], ["Te", "3a", 0, 0, 0], ["Te", "9e", 0.5, 0, 0]]}}, "values": {"formation_energy_eV_per_atom": -1.207, "energy_above_hull_meV_per_atom": 13, "cohesive_energy_eV_per_atom": 4.68, "band_gap_eV": 0.0, "states_at_fermi_level_per_eV_per_atom": 0.2, "unenhanced_sommerfeld_coefficient_mJ_per_K2_per_mol_of_atoms": 0.47, "density_g_per_cm3": 5.24, "volume_Å3_per_atom": 23.94, "magnetic_order": "none", "formation_energy_with_spin_orbit_eV_per_atom": -1.204, "band_gap_with_spin_orbit_eV": 0.0, "states_at_fermi_level_with_spin_orbit_per_eV_per_atom": 0.21, "dimensions_of_bonding": 3, "is_polar": false, "nearest_neighbours_Å": {"Sc–Ge": 2.74, "Sc–Sb": 2.85, "Sc–Te": 2.93}, "neighbours": {"Sc1": "3 Ge at 2.76 Å and 3 Te at 3.02 Å", "Sc2": "2 Ge at 2.74 Å, 1 Sb at 2.85 Å and 3 Te (1 at 2.93 and 2 at 3.04 Å)", "Ge": "6 Sc (4 at 2.74 and 2 at 2.76 Å) [octahedron, angles 85 to 95°]", "Sb": "6 Sc at 2.85 Å [octahedron, angles 85 to 95°]", "Te1": "6 Sc at 2.93 Å [TeSc₆ octahedron, angles 83 to 97°]", "Te2": "6 Sc (2 at 3.02 and 4 at 3.04 Å) [TeSc₆ octahedron, angles 84 to 96°]"}, "shortest_distances_of_other_pairs_Å": {"Sc–Sc": 3.71}, "lowest_mixture_of_other_formulas": [{"formula": "Sc2GeTe", "space_group": "P6_3/mmc", "share_of_atoms": 0.75, "formation_energy_eV_per_atom": -1.204, "structure_is_by_analogy": true}, {"formula": "Sc2SbTe", "space_group": "P6_3/mmc", "share_of_atoms": 0.25, "formation_energy_eV_per_atom": -1.27, "structure_is_by_analogy": true}], "energy_above_that_mixture_meV_per_atom": 13}, "notes_on_the_results": {"notes": ["Through its 3 Te, each Sc shares edges with 3 Sc, and corners with 9 Sc (Sc–Te–Sc 83 to 180°). That count leaves out Ge and Sb.", "The formation energy is relative to hcp Sc (ferromagnetic in r²SCAN, unlike the real metal; the moments lower that metal by about 40 meV per Sc atom), diamond Ge, rhombohedral Sb and trigonal Te.", "No lower state came from starting with parallel spins."]}, "run_times": {"relaxation_and_ground_state": ["The learned potential PET-MAD, first guess at the structure, which DFT may not use (16 atoms): 10 s on 4 vCPUs (Intel Xeon).", "r²SCAN single point, 2 runs (16 atoms): 14 s (108 k-points, light settings) and 25 s (3×3×3 k-mesh, spin-polarised) on 4 vCPUs (Intel Xeon).", "r²SCAN single point, 3 runs (16 atoms): from 8 s (108 k-points, spin-polarised, light settings) to 26 s (8×8×8 k-mesh) on 16 vCPUs, summing to 44 s.", "r²SCAN relaxation (16 atoms, 5×5×5 k-mesh, 5 steps): 11 s on 16 vCPUs (AMD EPYC).", "r²SCAN single point with band energies (16 atoms, 5×5×5 k-mesh, bands at 65 k-points): 11 s on 16 vCPUs (AMD EPYC).", "r²SCAN single point with density of states (16 atoms, 4×4×4 k-mesh, 8×8×8 k-mesh for the density of states): 11 s on 16 vCPUs (AMD EPYC).", "r²SCAN+SOC single point with density of states (16 atoms, 4×4×4 k-mesh, 8×8×8 k-mesh for the density of states): 45 s on 16 vCPUs (AMD EPYC).", "Together these used 36 vCPU-minutes."]}}